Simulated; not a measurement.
{"formula": "CoSn", "space_group": "P6/mmm", "property": "barrier to an atom's migration", "of": {"atom": "Co", "mechanism": "vacancy", "path": "the easiest"}, "method": {"name": "r²SCAN in a supercell, on paths from nudged elastic bands in the learned potential PET-OMat", "program": "The DFT code, with UPET 0.3.1 and ASE 3.30 for the paths"}, "notes": ["The barrier is the least energy, above the lowest form of one isolated vacancy, at which the hops that were found join into an endless path. The energy to make the vacancy, its binding to other defects, and zero-point motion are left out.", "The supercell has 96 atoms and repeats every 10.5 Å, with the crystal's lattice held. The vacancy is neutral, since the crystal is a metal.", "The potential's own figures and the size corrections come from structures that the learned potential PET-OMat relaxed and DFT didn't. The potential was trained on PBE.", "Only hops between Co's own sites were tried, though in an alloy a path through another element's may be lower.", "Each energy has its own size correction, for the strain between the defect and its periodic copies, which the potential finds in a cell of 288 atoms.", "For such a defect a potential can be much farther from DFT than for a simple ion in a salt. PET-OMat takes no spins as input, and learned mostly from parallel ones.", "The search follows a limited number of forms and hops, and can miss a lower path.", "Fixed settings of the search for hops, unless a run says otherwise: BFGS relaxes the defect's forms to 0.015 eV/Å or for 150 steps, whichever comes first. Each hop is first relaxed halfway along, in up to 5 of the roomiest ways past the atoms in between. Only hops that may bear on a barrier, and a few more, get a band, by one of those ways. Another way gets one only if its middle lies below that band's top, so a lower way can be missed. A band starts with 5 to 9 images between its ends, and has springs of 1 eV/Å² and the improved tangent. FIRE moves it to 0.3 eV/Å or for 25 steps, and then, with its top image climbing and looser limits for the others, to 0.04 eV/Å or for 80 steps. A band that passes a resting place is split there. A top image that hasn't settled is then moved on its own, by BFGS. A hop is given up if its ends relax to other places, if over 0.12 eV/Å is left on its top image, or if an atom jumps over 2.2 Å between images. In a larger cell BFGS relaxes each form and saddle to 0.01 eV/Å or for 110 steps, with a saddle kept from moving along its band. Any band still running 120 minutes into the search is stopped, and so is any relaxation at 180 minutes.", "Fixed settings of DFT's correction of a hop: it takes up to 10 quasi-Newton steps, which start from the potential's force constants and move no atom over 0.2 Å. They end once the next is predicted to change the energy by under 0.02 eV, or 0.06 after the last that is allowed, and that change is added. A saddle whose first forces reach 0.15 eV/Å (rms) is also tested by a step off it, if any step is left.", "The values leave out spin–orbit coupling.", "The remaining notes are on the crystal's structure and ground state.", "r²SCAN puts the magnetic metals Cr, Fe and Co too low in energy beside many of their compounds, so one that has been made can seem unstable, most of all where that element is among its competing phases. r²SCAN puts grey tin, the reference for Sn, about 0.1 eV per atom too far below white tin, the metal (against the real difference in Mehl et al., arXiv:2010.07168). So a metal's formation energy can be about 0.1 eV too high for each Sn atom, as our fit to measured intermetallics also finds, with a wide scatter. That changes its energy above the hull only where elemental Sn is a competing phase.", "r²SCAN can give a metal moments that are too large, or that the real one lacks, and can choose the wrong order."], "caution": "The crystal's structure or ground state is in some doubt; see the notes after the results.", "values": {"barrier_eV": 1.66, "path_crosses_the_crystal": "in the ab plane", "hops_calculated_in_DFT": [{"between": "two Co sites", "length_Å": 2.63, "direction": "along a", "saddle_above_the_lowest_form_eV": 1.66}], "neighbours_of_the_moving_atom": {"at_the_limiting_saddle": "3 Sn at 2.37 to 2.48 Å and 1 Co at 2.57 Å", "nearest_other_atom_there": "Co at 3.32 Å", "nearest_Sn_there_had_they_not_moved": "2.04 to 2.37 Å", "nearest_Sn_when_it_is_on_its_lattice_site": "6 at 2.63 Å"}, "size_correction_in_the_barrier_eV": 0.03, "by_the_learned_potential_alone": {"barrier_eV": 1.62, "energies_along_the_limiting_hop_without_size_correction_eV": [0.0, 0.33, 1.16, 1.6, 1.14, 0.32, 0.0], "limiting_hop_bows_by_Å": 0.2}}, "structure": {"cell": {"a": 5.256, "c": 4.291}, "sites": [["Co", "3f", 0.5, 0, 0], ["Sn", "1a", 0, 0, 0], ["Sn", "2d", "1/3", "2/3", 0.5]], "relaxed_in": "r²SCAN", "starting_structure": "a calculated one from the Materials Project"}, "ground_state": {"method": "r²SCAN", "program": "dft", "energy_above_hull_meV_per_atom": 52, "magnetic_order": "antiferromagnetic"}, "notes_on_the_results": {"notes": ["The supercell's net moment is 0.5 μB with the vacancy at rest, and 0.7 at the saddle, where the moving Co has 1.6. Each was started from one pattern of spins, and other states of the spins or orbitals, which weren't searched, could shift the barrier. Hops that differ only in the spins of their two sites count as one, so another of them may be lower.", "On the potential's vacancy and saddle, r²SCAN found forces of 0.09 eV/Å (rms). Relaxing them in r²SCAN moved atoms by up to 0.05 Å. That took 1 step for the vacancy and 1 step for the saddle.", "Of 4 candidate hops, the potential has a finished band for each. With no correction for the cell's size, it has the limiting hop's top at 1.60 eV. The lowest hops that this calculation left to the potential are one of 5.26 Å along a, with its top at 2.55 eV by a path that bows 2.3 Å; one of 5.03 Å along ⟨102⟩, at 2.58 eV; one of 4.29 Å along c, at 2.60 eV.", "No barrier is given for all three directions, since the lowest path that was found between Co's own sites needs a hop of 5.03 Å, while Sn's lie 2.63 Å from them, so that a cycle of jumps through those, which isn't tried, may be lower.", "In the supercell the potential has 1.60 eV for the saddle that limits its own easiest path, and on the same structures, with no atom moved, a second potential, MACE-MPA-0, has 1.54 eV.", "The remaining notes are on the crystal's structure and ground state.", "Learned potentials relaxed some other structures of this formula and put them higher, and DFT didn't calculate them, so one may still be lower.", "A non-collinear magnetic order, of which none was calculated, is likely to be lower.", "In its magnetic order, a distortion strains the crystal by up to 1.7% and shifts atoms by up to 0.02 Å, which is averaged out in the structure that is given."]}, "run_times": {"this_property": ["The learned potential PET-OMat, relaxations and nudged elastic bands for a vacancy's hops, then single points of the smaller cell in MACE-MPA-0 (95 atoms, at least 4 paths, minima and saddles relaxed again with 287 atoms): 20 min on 16 vCPUs (AMD EPYC).", "The learned potential PET-OMat, finite-difference Hessian to precondition DFT's steps, 2 runs (95 atoms): 82 to 84 s each on 4 vCPUs (AMD EPYC).", "r²SCAN single point, 4 runs (95 atoms, 48 k-points, spin-polarised): 7.3 to 12 min each on 16 vCPUs (AMD EPYC), summing to 38 min.", "Together these used 16 vCPU-hours."]}}